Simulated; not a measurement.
{"formula": "Th2AsI2", "space_group": "P-3m1", "property": "Bader charges", "method": {"name": "r²SCAN+rVV10, with Bader's analysis of the density", "program": "our DFT code", "known_error": "In our tests on over 100 crystals, our DFT code's and VASP's mean charges of an element differed by 0.01 e in the median, and by about 0.3 e at most, in perchlorates, where our DFT code's match a calculation with all the electrons."}, "notes": ["A Bader charge is not an oxidation state: in a salt it's usually smaller, and in an alloy it also counts how the atoms share the space.", "Our own script averages the atoms' charges, and gives any maximum of the density on a bond between two like atoms of a non-metal or metalloid to those atoms.", "Electrons between the atoms, as in an electride, count as an atom's unless the density has a maximum there.", "The values leave out spin–orbit coupling."], "values": {"mean_charges_e": {"Th": 1.7, "As": -2.02, "I": -0.69}, "mean_basin_volumes_Å3": {"Th": 25.0, "As": 29.3, "I": 45.1}}, "structure": {"cell": {"a": 4.231, "c": 10.95}, "sites": [["Th", "2d", "1/3", "2/3", 0.1443], ["As", "1a", 0, 0, 0], ["I", "2d", "1/3", "2/3", 0.6564]], "relaxed_in": "r²SCAN+rVV10", "starting_structure": "a calculated one from the Open Quantum Materials Database"}, "ground_state": {"method": "r²SCAN+rVV10", "program": "our DFT code", "energy_above_hull_meV_per_atom": 0, "magnetic_order": "none"}, "run_times": {"this_property": ["Our DFT code, r²SCAN+rVV10 single point with Bader charges (5 atoms, 576 k-points): 10 s on 4 vCPUs (AMD EPYC)."]}}